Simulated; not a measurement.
{"property": "cleavage", "host": "V2AlC", "host_structure": "MAX-phase", "plane": "(1 1 -2 0)", "series": ["The cleavage of MAX-phase V2AlC", "The cleavage of MAX-phase crystals on (1 1 -2 0)"], "definition": "The work of separation is the energy to part the crystal at a cut, per unit area, and so is the sum of the two new faces' energies. The rigid one moves the two sides apart with no atom relaxed, and the traction is its slope with the opening. The cut is the one with the lowest relaxed work that was found in the plane's own cell, and the lowest work also counts any wider cell that was searched. Griffith's toughness is the stress intensity at which a sharp mode-I crack on this plane releases the lowest work, by anisotropic elasticity in plane strain. It is given as a range over the directions of the crack's front. It leaves out lattice trapping and plastic flow, so a ductile metal's real toughness is far higher. The z axis is the plane's normal, so a slab's upper face is (1 1 -2 0).", "method": "r²SCAN in VASP 6.6.1 (a patched build), on 64 atoms that are 11.5 Å thick, in a cell of 5.00 × 13.11 Å, with about 12.5 Å of vacuum once they're apart. The learned potential PET-MAD ranked 21 cuts of the plane's own cell, and searched the lowest for other forms, in 158 relaxations from shakes and bursts of heat. No wider cell was searched. r²SCAN then relaxed the starts that are listed, and every value and structure here is DFT's. No atom was added or removed, and a reconstruction of a longer period would be missed. Proposed forms in which a layer peels off were left out, since in a metastable crystal they begin another phase. So were clean faces on which the search's heat or hard shakes had put an atom on another element's site, or sunk one metal below another, which takes diffusion. The slab's middle, with 16 of its atoms, was held as in the crystal. The rest was relaxed on 8 k-points, and the energy is on 24 k-points, with Methfessel–Paxton smearing of 0.2 eV and, where its faces differ, a dipole correction. A relaxation had that only if the slab has a gap and its two vacuum levels differ by over 1 eV. The closed cell has the same points in the plane, and its cut was opened by lengthening its third vector, with fewer points along that as it opens, which can move the curve's tail by up to 3% of the work. All values are from plane waves to 600 eV and the PAW datasets V_sv_GW, Al and C_GW_new. Stresses were corrected for the basis's Pulay stress. Moments, parallel on each face, were tried on any d elements among the atoms that lose bonds, and then also on any C or N that loses about three or more. A magnetic state is given if it's over 4 meV lower, so where moments are just setting in, a traction can be too high by a few per cent of the peak. PBEsol, RPBE and r²SCAN+rVV10 repeated the key energies, and the traction at r²SCAN's peak, as single points on its structures, strained to their own lattices, but for r²SCAN+rVV10, which is on r²SCAN's. The other functionals had the starting moments of r²SCAN's magnetic states, and tried no others. Bader's charges are from critic2. Neighbours are listed out to 2.45 Å, or to 1.22 times the nearest one's distance if that is more, and gaps are those on the k-mesh. There is no spin–orbit coupling, zero-point motion or temperature.", "known_errors": "The main method missed its check against published measurements, most of them taken from abstracts or at second hand: Griffith's toughness was off by 64% (1.3 MPa√m) at the median of 12 measured planes of metallic crystals, and too low in 9, as plastic flow adds to the real one, and the order was right in 60% of the pairs whose measurements differ by over 30%. The plane of lowest toughness was one that is seen to cleave most readily in 36 of 47 crystals. In a sample of planes, a finer k-mesh or a thicker slab moved the work by under 1%, but by 3% where a face reconstructs deeply. Single points in a second code, our DFT code, on the same structures gave most works within 2%, and all within about 4%. With dispersion a slab still attracts its images: twice the vacuum raised such functionals' works by up to 0.013 J/m², which is 3% of a layered crystal's. A harder search of the wider cells was then added wherever a wider form competes, except in metallic elements, but such a plane may have a still lower one. The traction is that of the cut of the lowest rigid work, and on the learned potential another cut's peak is over 10% lower in 4% of planes.", "doubts": ["Some of these results are doubtful; see the notes after them."], "rigid_work_of_separation_J_per_m2": {"r2SCAN": 6.12, "PBEsol": 6.67, "RPBE": 5.52, "r2SCAN+rVV10": 6.63}, "relaxed_work_of_separation_J_per_m2": {"r2SCAN": 5.88, "PBEsol": 6.38, "RPBE": 5.22, "r2SCAN+rVV10": 6.4}, "agreement_on_the_lowest_work": "The methods span 1.18 J/m², or 20% of their mean size.", "peak_traction_GPa": {"r2SCAN": 42.7, "PBEsol": 44.1, "RPBE": 38.2, "r2SCAN+rVV10": 43.9}, "agreement_on_the_traction": "The methods span 5.9 GPa, or 14% of their mean size.", "opening_at_the_peak_r2SCAN_ang": 0.56, "Griffith_toughness_r2SCAN_MPa_sqrt_m": [1.4, 1.43], "stiffness_along_the_normal_r2SCAN_GPa": 355, "cut": {"bonds_broken_in_the_cell": "8 V–C of 2.01 Å, 8 V–Al of 2.72 Å, 8 Al–Al of 2.88 Å", "outermost_atoms": "4 V + 2 Al + 2 C on both faces", "gap_between_its_atomic_planes_ang": 1.44, "bonds_broken_per_nm2": 36.6, "rigid_work_per_broken_bond_r2SCAN_eV": 1.04}, "perfect_crystal_r2SCAN": {"space_group": "P6_3/mmc (194)", "conventional_cell_to_which_the_indices_refer": {"a_ang": 2.885, "c_ang": 13.115, "gamma": 120.0}, "atoms": [{"element": "V", "neighbours_ang": "3 C at 2.010", "bader_charge_e": 1.0}, {"element": "Al", "neighbours_ang": "6 V at 2.723, 6 Al at 2.885", "bader_charge_e": -0.25}, {"element": "C", "neighbours_ang": "6 V at 2.010", "bader_charge_e": -1.74}]}, "rigid_opening_r2SCAN": {"columns": ["opening_ang", "energy_J_per_m2", "traction_GPa", "largest_moment_muB"], "rows": ["0 | 0.0 | 0.0 | –", "0.15 | 0.178 | 22.2 | –", "0.3 | 0.619 | 35.4 | –", "0.45 | 1.203 | 41.6 | –", "0.56 | 1.668 | 42.7 | 0.21", "0.6 | 1.838 | 42.6 | 0.29", "0.8 | 2.665 | 39.8 | 0.45", "1.05 | 3.579 | 32.4 | 0.68", "1.4 | 4.508 | 21.0 | 1.0", "1.9 | 5.282 | 11.0 | 1.15", "2.6 | 5.786 | 4.46 | 1.23", "3.6 | 6.036 | 1.21 | 1.29", "apart | 6.118 | – | 1.32"]}, "starts_on_the_coarser_mesh_r2SCAN": [{"start": "the rigid cut", "work_J_per_m2": 5.98}, {"start": "the rigid cut", "cut": {"bonds_broken_in_the_cell": "10 V–C of 2.01 Å, 8 V–Al of 2.72 Å, 8 Al–Al of 2.88 Å", "outermost_atoms": "2 V + 1 Al + 1 C on both faces", "shape": "it shares one atomic plane's atoms between the sides"}, "work_J_per_m2": 6.28}, {"start": "the rigid cut", "cut": {"bonds_broken_in_the_cell": "9 V–C of 2.01 Å, 9 V–Al of 2.72 Å, 8 Al–Al of 2.88 Å", "outermost_atoms": "1 V + 1 C on the upper face and 3 V + 2 Al + 1 C on the lower", "shape": "it shares one atomic plane's atoms between the sides"}, "work_J_per_m2": 6.34}, {"start": "a trial of moments", "work_J_per_m2": 5.88, "ended": "as the one given"}, {"start": "a shake of the best", "work_J_per_m2": 5.88}], "relaxed_slab_r2SCAN": {"work_function_eV": 3.85, "moment_muB_per_cell": 7.65, "outermost_atoms_of_either_face": [{"element": "C", "depth_ang": 0.0, "moved_outwards_ang": 0.04, "moved_sideways_ang": 0.0, "neighbours_ang": "2 V at 1.933, 2 V at 2.003", "bader_charge_e": -1.45, "moment_muB": -0.08}, {"element": "V", "depth_ang": 0.17, "moved_outwards_ang": -0.14, "moved_sideways_ang": 0.2, "neighbours_ang": "1 C at 1.933, 1 C at 1.993", "bader_charge_e": 0.82, "moment_muB": 1.11}, {"element": "Al", "depth_ang": 0.18, "moved_outwards_ang": -0.15, "moved_sideways_ang": 0.05, "neighbours_ang": "2 V at 2.656, 2 V at 2.729, 1 Al at 2.753, 1 Al at 2.768, 1 Al at 2.884", "bader_charge_e": -0.27, "moment_muB": -0.01}, {"element": "C", "depth_ang": 1.38, "moved_outwards_ang": 0.1, "moved_sideways_ang": 0.0, "neighbours_ang": "2 V at 1.980, 2 V at 1.993, 2 V at 2.056", "bader_charge_e": -1.8, "moment_muB": -0.02}, {"element": "V", "depth_ang": 1.44, "moved_outwards_ang": 0.04, "moved_sideways_ang": 0.03, "neighbours_ang": "1 C at 1.980, 1 C at 2.003, 1 C at 2.027", "bader_charge_e": 0.97, "moment_muB": -0.18}], "structure": {"cell_ang": [[4.996, 0.0, 0.0], [0.0, 13.115, 0.0], [0.0, 0.0, 22.6]], "atoms_ang": ["V 1.010 7.779 6.387", "V -1.010 1.221 6.387", "V -1.010 5.336 6.387", "V 1.010 11.894 6.387", "Al 0.783 3.279 6.398", "Al -0.783 9.836 6.398", "C 2.498 0.000 6.215", "C 2.498 6.557 6.215", "V 3.353 7.660 7.653", "V 1.644 1.102 7.653", "V 1.644 5.455 7.653", "V 3.353 12.013 7.653", "Al 3.215 3.279 7.720", "Al 1.781 9.836 7.720", "C 4.996 0.000 7.596", "C 4.996 6.557 7.596", "V 5.831 7.663 9.115", "V 4.162 1.105 9.115", "V 4.162 5.452 9.115", "V 5.831 12.010 9.115", "Al 5.793 3.279 9.151", "Al 4.200 9.836 9.151", "C 7.494 0.000 9.124", "C 7.494 6.557 9.124", "V 8.327 7.682 10.577", "V 6.662 1.125 10.577", "V 6.662 5.433 10.577", "V 8.327 11.990 10.577", "Al 8.327 3.279 10.577", "Al 6.662 9.836 10.577", "C 9.992 0.000 10.577", "C 9.992 6.557 10.577", "V 10.825 7.682 12.019", "V 9.160 1.125 12.019", "V 9.160 5.433 12.019", "V 10.825 11.990 12.019", "Al 10.825 3.279 12.019", "Al 9.160 9.836 12.019", "C 12.490 0.000 12.019", "C 12.490 6.557 12.019", "V 13.325 7.663 13.481", "V 11.656 1.105 13.481", "V 11.656 5.452 13.481", "V 13.325 12.010 13.481", "Al 13.287 3.279 13.445", "Al 11.694 9.836 13.445", "C 14.989 0.000 13.472", "C 14.989 6.557 13.472", "V 15.843 7.660 14.943", "V 14.134 1.102 14.943", "V 14.134 5.455 14.943", "V 15.843 12.013 14.943", "Al 15.706 3.279 14.876", "Al 14.272 9.836 14.876", "C 17.487 0.000 15.000", "C 17.487 6.557 15.000", "V 18.497 7.779 16.209", "V 16.477 1.221 16.209", "V 16.477 5.336 16.209", "V 18.497 11.894 16.209", "Al 18.269 3.279 16.198", "Al 16.704 9.836 16.198", "C 19.985 0.000 16.381", "C 19.985 6.557 16.381"]}}, "notes_on_the_results": {"doubts": ["From either of two starts, a single point for PBEsol's value kept under half the moments of the state that it repeats, so it may be another magnetic state's.", "From either of two starts, a single point for RPBE's value kept under half the moments of the state that it repeats, so it may be another magnetic state's.", "r²SCAN gave the host's atoms at the faces moments of up to 1.32 μB, though the crystal isn't a magnet. It tends to overstate metals' magnetism."]}, "run_times": ["r²SCAN relaxation of the crystal, in VASP (8 atoms): 649 s on 32 vCPUs (AMD EPYC).", "a search of cuts and their faces on the learned potential PET-MAD (64 atoms): 806 s on 16 vCPUs (AMD EPYC).", "r²SCAN relaxation of a slab, in VASP, 11 runs (64 atoms): 2,101 to 14,992 s each on 32 vCPUs (AMD EPYC, Intel Xeon).", "r²SCAN relaxation of a slab, from a shake, in VASP (64 atoms): 14,028 s on 32 vCPUs (Intel Xeon).", "r²SCAN single point of a slab, in VASP, 5 runs (64 atoms): 1,639 to 9,051 s each on 32 vCPUs (AMD EPYC, Intel Xeon).", "r²SCAN single point of the closed cell, in VASP (64 atoms): 1,979 s on 32 vCPUs (Intel Xeon).", "r²SCAN single point of a partly opened cut, in VASP, 11 runs (64 atoms): 2,197 to 15,438 s each on 32 vCPUs (AMD EPYC, Intel Xeon).", "PBEsol relaxation of the crystal, in VASP (8 atoms): 144 s on 32 vCPUs (AMD EPYC).", "PBEsol single point of the closed cell, in VASP (64 atoms): 4,769 s on 32 vCPUs (AMD EPYC).", "PBEsol single point of a slab, in VASP, 4 runs (64 atoms): 8,670 to 11,801 s each on 32 vCPUs (AMD EPYC, Intel Xeon).", "PBEsol single point of a partly opened cut, in VASP, 2 runs (64 atoms): 5,874 to 8,376 s each on 32 vCPUs (Intel Xeon).", "RPBE relaxation of the crystal, in VASP (8 atoms): 146 s on 32 vCPUs (AMD EPYC).", "RPBE single point of the closed cell, in VASP (64 atoms): 2,704 s on 32 vCPUs (AMD EPYC).", "RPBE single point of a slab, in VASP, 4 runs (64 atoms): 6,175 to 10,017 s each on 32 vCPUs (AMD EPYC, Intel Xeon).", "RPBE single point of a partly opened cut, in VASP, 2 runs (64 atoms): 6,127 to 6,584 s each on 32 vCPUs (AMD EPYC).", "r²SCAN+rVV10 single point of the closed cell, in VASP (64 atoms): 2,037 s on 32 vCPUs (Intel Xeon).", "r²SCAN+rVV10 single point of a slab, in VASP, 2 runs (64 atoms): 9,613 to 14,175 s each on 32 vCPUs (AMD EPYC, Intel Xeon).", "r²SCAN+rVV10 single point of a partly opened cut, in VASP (64 atoms): 7,583 s on 32 vCPUs (AMD EPYC).", "r²SCAN phonons and stiffness of the unstrained crystal, in VASP (32 atoms): 9,220 s on 32 vCPUs (AMD EPYC)."]}